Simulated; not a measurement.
{"formula": "CaZnGe2O6", "space_group": "C2/c", "property": "band gap under pressure", "method": {"name": "r²SCAN, from cells of slightly less and more volume with the shape and atoms relaxed, at 0 K", "program": "dft", "known_error": "In our tests of r²SCAN on nine mostly stiff crystals without moments, the gap's dE/d ln V was on average 1.0 eV from the measured one and its dE/dP 7 meV per GPa, though a soft crystal's error per GPa can be many times that."}, "notes": ["The remaining notes are on the crystal's structure and ground state.", "A crystal with this formula and space group has been made, but this one began from another, predicted structure, and needn't have the same arrangement of atoms.", "The gap in r²SCAN is typically 20 to 30% too narrow, by our tests."], "values": {"gap_slope_with_pressure_meV_per_GPa": 24.7, "gap_slope_with_log_volume_eV": -1.91, "least_direct_gap_slope_with_log_volume_eV": -1.18, "hydrostatic_bulk_modulus_GPa": 77.4}, "structure": {"cell": {"a": 10.105, "b": 9.946, "c": 5.667, "beta": 110.44}, "sites": [["Ca", "4e", 0, 0.1075, 0.25], ["Zn", "4e", 0, 0.7719, 0.25], ["Ge", "8f", 0.1907, 0.4185, 0.2034], ["O", "8f", 0.1127, 0.2657, 0.0893], ["O", "8f", 0.1245, 0.0842, 0.6749], ["O", "8f", 0.1369, 0.459, 0.4619]], "relaxed_in": "r²SCAN", "starting_structure": "a calculated one from the Alexandria database"}, "ground_state": {"method": "r²SCAN", "program": "dft", "energy_above_hull_meV_per_atom": 35, "band_gap_eV": 3.66, "magnetic_order": "none"}, "notes_on_the_results": {"notes": ["With 2% less and more volume (steps of 0.02 in ln V), and the shape and atoms relaxed, the pressure changes by +1.62 and −1.48 GPa, which is a bulk modulus of 77.4 GPa. Each 1% of volume changes a by 0.48%, b by 0.34% and c by 0.30%, and the angles too.", "The r²SCAN gap changes by +36 meV when squeezed and by −41 meV when stretched, so dE/d ln V is −1.91 eV and dE/dP is 24.7 meV per GPa.", "The least direct gap changes by +22 meV when squeezed and by −25 meV when stretched, so its dE/d ln V is −1.18 eV and its dE/dP is 15.3 meV per GPa.", "The remaining notes are on the crystal's structure and ground state.", "Another structure of this formula, a measured one (COD 2014615) in space group C2/c too but with its atoms arranged differently, lies 25 meV per atom below the crystal."]}, "run_times": {"this_property": ["r²SCAN relaxation in a fixed cell, 9 runs (20 atoms, 144 k-points): from 10 s (1 step) to 24 s (5 steps) on 16 vCPUs (AMD EPYC), summing to 2.9 min.", "r²SCAN single point with band energies, 3 runs (20 atoms, 36 k-points, bands at 62 k-points): 9 to 11 s each on 16 vCPUs (AMD EPYC), summing to 30 s.", "Together these used 54 vCPU-minutes."]}}